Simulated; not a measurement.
{"formula": "Y5BiTe4", "space_group": "Immm", "property": "plasma frequency and Fermi velocity", "method": {"name": "r²SCAN+rVV10", "program": "The DFT code and BoltzTraP2 26.3.1", "known_error": "In our tests on 28 metals, its plasma frequencies missed the measured ones by 13% in the median and were mostly too high, most of all in the magnets Fe and FeSn, at 1.7 and 2.6 times the measured."}, "notes": ["BoltzTraP2 interpolated the bands from 850 irreducible k-points. The sums over the Fermi surface are at 300 K, without spin–orbit coupling. The plasma frequency is Drude's, unscreened. All electrons are taken to have one mean free path λ, which isn't calculated. Correlations that make electrons heavier are left out."], "values": {"plasma_frequency_eV": 4.67, "rms_fermi_velocity_1e5_m_per_s": 6.92, "resistivity_times_mean_free_path_1e-16_ohm_m2": 16.5, "lowest_plasma_frequency_eV": 4.3, "highest_plasma_frequency_eV": 5.22, "resistivity_times_mean_free_path_along_best_axis_1e-16_ohm_m2": 13.7, "resistivity_times_mean_free_path_along_worst_axis_1e-16_ohm_m2": 19.0}, "structure": {"cell": {"a": 4.363, "b": 6.168, "c": 21.82}, "sites": [["Y", "2a", 0, 0, 0], ["Y", "4i", 0, 0, 0.2002], ["Y", "4i", 0, 0, 0.3993], ["Bi", "2d", 0.5, 0, 0.5], ["Te", "4j", 0.5, 0, 0.1004], ["Te", "4j", 0.5, 0, 0.2995]], "relaxed_in": "r²SCAN+rVV10", "starting_structure": "a calculated one from the Alexandria database"}, "ground_state": {"method": "r²SCAN+rVV10", "program": "dft", "energy_above_hull_meV_per_atom": 23, "magnetic_order": "none"}, "notes_on_the_results": {"notes": ["The plasma frequency is 5.22 eV along b, 4.44 along a and 4.30 along c, with a root mean square of 4.67. On their own k-mesh, these sums have 0.51 states per eV and atom at the Fermi level.", "The resistivity times λ is 13.7 × 10⁻¹⁶ Ω m² along b, 17.9 along a and 19.0 along c, with a harmonic mean of 16.5."]}, "run_times": {"this_property": ["r²SCAN+rVV10 single point with band energies, 7 runs (10 atoms, 160 k-points): from 10 s (bands at 59 k-points) to 44 s (bands at 850 k-points) on 16 vCPUs (AMD EPYC), summing to 3.1 min.", "BoltzTraP2, band interpolation and Boltzmann transport, 4 runs (10 atoms, 7 bands): from 7 s (59 irreducible k-points) to 11 s (850 irreducible k-points) on 4 vCPUs (AMD EPYC), summing to 33 s.", "Together these used 52 vCPU-minutes."]}}